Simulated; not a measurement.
{"material": "amorphous SiO₂/largely crystalline HfO₂ with an oxide layer of 50% Nb and 50% Tb", "family": "dipole layers between amorphous silica and largely crystalline hafnia", "design": {"dopant": "Nb", "codopant": "Tb", "share": 50}, "added_cations_1e14_per_cm2": {"Nb": 3.63, "Tb": 3.63}, "method": "Learned potentials made this structure. NEP89 quenched the two films, and PET-MAD relaxed them, and then, with every mass set to 25 u, melted the middle of the stack at 5000 K, held it at 3200 K for 4.5 ps, cooled it to 1400 K in 9 ps and then to 100 K, and relaxed it. r²SCAN in our DFT code at 500 eV (PAW, Γ point, dipole correction) then relaxed it for up to 12 steps, towards 0.12 eV/Å. Atoms tagged 0 stayed where the potentials put them, and those tagged 2 moved as one body. The undoped stacks' and crystalline oxides' values were calculated beforehand in our DFT code, with the same PAW files. A threshold shift is the vacuum step of a blank, which is the same stack with a layer of HfO₂, less this stack's. The learned potential is poor for open 4f shells, so it melted Y in place of Tb, and only the DFT relaxation tells the two apart. There Tb is trivalent, with its 4f electrons held in the core, so their levels are left out of the gap.", "check_against_measurements": "This method missed its check: for six elements, differences between mean shifts were 0.32 V off, where 0.25 was allowed and predicting no change gives 0.44. That supports a large change's direction, and not its size. The other quantities are unchecked. No measured shift was compared for Nb. No measured shift was compared for Tb.", "limits": "There is no silicon channel, gate metal or fixed charge, and the layer was put at the interface by hand. The potentials have no explicit long-range electrostatics. PET-MAD's energies favour large dipoles more than r²SCAN's do, so it probably exaggerates differences between layers. The slab's free faces can set its gap. The melt's height is fixed by an assumed volume for each oxide, which the added thickness mostly repeats.", "note": "This is one small glass. Its step scatters from glass to glass by 0.6 to 1.2 V, depending on the layer, so only the mean of many is a prediction. A state's shares are as our DFT code divides it among the atoms, and another division would give other shares.", "caution": "Some of these results are doubtful; see the notes after them.", "zero_of_the_shifts": "The blank only adds HfO₂ to HfO₂, which should shift nothing, yet its vacuum step lies 0.26 ± 0.05 V from that of the stack with no layer, for an unknown cause. So the zero of these shifts is unsure by about that much, and those from the blank were mostly more negative than the measured ones. This layer's mean shift is negative from the blank and positive from the stack with no layer, so the calculation doesn't show which way it moves a threshold.", "threshold_shift_of_all_cells_V": {"mean": -0.138, "standard_error": 0.072, "cells": 128, "mean_from_the_stack_with_no_layer": 0.127}, "r2SCAN": {"vacuum_step_hafnia_less_silica_eV": -2.166, "slab_gap_eV": 2.91, "highest_filled_state_shares": {"O": 0.95, "Si": 0.02, "Hf": 0.0, "Tb": 0.02, "Nb": 0.0}, "lowest_empty_state_shares": {"O": 0.32, "Si": 0.01, "Hf": 0.02, "Tb": 0.0, "Nb": 0.65}, "threshold_shift_V": 0.26, "largest_force_left_eV_per_angstrom": 0.119, "dopants": {"Nb": {"effective_coordination_number": 4.2, "oxygen_bond_angstrom": 1.901, "share_of_its_oxygens_on_Si": 0.33, "share_of_its_oxygens_on_Hf": 0.44}, "Tb": {"effective_coordination_number": 5.35, "oxygen_bond_angstrom": 2.283, "share_of_its_oxygens_on_Si": 0.5, "share_of_its_oxygens_on_Hf": 0.06}}, "Si_O_Si_bridges": 42, "oxygens_on_one_Si": 12, "O_O_bonds": 0}, "structure_from_the_learned_potentials": {"cell_angstrom": [10.5, 10.5, 30.0], "elements": "O O O O O Si O Si O O O O Si O Si O Si O Si O O O O Si O Si Si Si O Si O O O Si O Si Si O Si Si O O Si O O Si O Si O O O O O O O Si Si O O O O Si O O O O O O Si O O Si O Hf O O O O Hf Hf O O Hf O O Hf O O Hf O Hf O O O O O Hf O Hf O O O O O O O Hf O O O Hf Hf Hf O O Hf O Hf Hf O O O Hf Hf Hf O O O O O O Hf Hf Hf O O Hf O O O O O O Hf O O O O Tb O O O Nb O O Tb O O O O Tb O Nb Nb O O Nb Tb", "tags": "000101110101011001100000000101101110000000101101110011000101111110111101122221211211221121212222121122221221211221121212221111222112111211111212111111111111111111111111", "positions_angstrom": [[1.98, 3.914, 8.126], [7.871, 2.614, 8.244], [5.545, 5.747, 6.748], [4.412, 7.746, 10.085], [4.013, 0.08, 6.168], [0.876, 1.886, 12.08], [5.975, 4.712, 10.892], [0.793, 4.972, 11.844], [9.98, 6.447, 5.366], [7.306, 2.853, 12.331], [4.756, 4.007, 8.516], [7.1, 6.071, 15.265], [0.583, 4.335, 8.856], [6.632, 9.081, 10.477], [3.618, 8.542, 11.293], [0.914, 9.46, 9.106], [7.845, 2.907, 6.629], [0.118, 3.418, 12.051], [1.958, 0.08, 9.723], [8.814, 4.104, 6.108], [8.344, 1.584, 5.794], [6.611, 7.559, 8.425], [1.002, 4.284, 5.713], [5.262, 9.753, 6.784], [1.362, 9.98, 6.592], [8.335, 0.04, 6.316], [10.143, 5.045, 6.207], [6.994, 1.592, 11.306], [5.351, 8.254, 6.161], [3.425, 7.004, 16.456], [10.448, 1.29, 13.249], [2.798, 0.661, 8.42], [0.054, 6.121, 12.657], [6.354, 9.261, 12.084], [2.36, 2.156, 12.646], [9.176, 7.733, 6.005], [5.084, 4.227, 6.946], [10.095, 8.07, 7.302], [2.203, 3.553, 6.538], [0.196, 9.522, 7.657], [6.27, 3.27, 6.378], [4.989, 9.603, 8.371], [4.759, 2.674, 14.85], [9.394, 0.018, 7.571], [8.415, 1.481, 10.49], [5.089, 3.601, 10.052], [2.123, 1.965, 6.233], [3.232, 3.491, 12.381], [6.616, 0.375, 12.236], [5.878, 2.17, 10.26], [6.756, 10.362, 6.655], [8.835, 9.25, 5.387], [2.425, 7.73, 11.899], [4.776, 8.971, 12.373], [10.26, 2.956, 9.029], [2.582, 0.539, 6.82], [6.294, 7.138, 6.878], [3.06, 9.957, 10.691], [7.734, 7.048, 6.197], [4.431, 3.416, 13.442], [8.402, 4.141, 10.34], [7.396, 4.365, 11.603], [8.036, 5.134, 12.827], [2.272, 4.788, 12.528], [1.065, 1.128, 10.652], [10.331, 5.324, 7.809], [3.692, 3.473, 10.833], [0.866, 5.108, 10.236], [8.763, 2.764, 9.548], [6.127, 1.833, 14.77], [3.7, 4.014, 6.13], [5.656, 8.485, 9.352], [3.463, 2.394, 18.96], [1.783, 7.33, 23.106], [5.281, 0.647, 24.634], [0.033, 0.961, 22.807], [5.28, 3.454, 24.571], [4.862, 6.369, 17.11], [8.784, 2.08, 23.101], [5.089, 1.169, 19.062], [2.09, 9.835, 14.728], [1.781, 0.648, 24.629], [3.514, 3.716, 20.523], [7.039, 2.138, 18.938], [5.284, 8.707, 24.58], [5.284, 7.331, 23.11], [0.078, 10.338, 19.04], [1.83, 10.129, 20.75], [3.534, 9.996, 24.205], [1.765, 7.636, 20.969], [0.035, 9.998, 24.203], [6.675, 4.969, 18.566], [3.532, 0.962, 22.813], [8.783, 5.895, 24.631], [5.278, 5.894, 24.633], [7.037, 8.739, 22.628], [1.754, 1.025, 19.223], [0.033, 6.214, 22.811], [8.961, 1.102, 19.203], [5.275, 7.602, 20.99], [1.781, 5.894, 24.627], [3.532, 6.214, 22.811], [1.779, 3.454, 24.566], [7.032, 6.215, 22.818], [1.58, 0.583, 17.014], [3.526, 3.484, 22.616], [0.03, 4.743, 24.196], [5.49, 10.078, 20.283], [0.032, 8.734, 22.625], [0.066, 6.6, 15.311], [0.06, 3.718, 20.455], [3.529, 4.744, 24.197], [5.282, 2.08, 23.104], [8.783, 2.358, 20.933], [2.041, 6.346, 17.214], [7.034, 9.997, 24.209], [5.268, 2.324, 20.891], [1.782, 2.079, 23.098], [7.042, 8.788, 20.58], [1.786, 8.705, 24.575], [8.782, 3.456, 24.57], [0.028, 3.485, 22.613], [1.848, 6.322, 19.344], [5.184, 6.313, 19.3], [0.048, 8.95, 20.509], [8.572, 10.083, 20.472], [7.031, 3.488, 22.618], [7.033, 0.965, 22.82], [8.784, 8.706, 24.583], [3.525, 5.123, 19.098], [3.58, 8.658, 16.642], [7.031, 4.745, 24.202], [6.985, 3.622, 20.42], [3.56, 9.041, 20.477], [8.808, 7.58, 20.986], [8.788, 0.648, 24.631], [8.817, 6.374, 19.153], [1.756, 2.332, 20.916], [8.716, 4.819, 20.41], [7.062, 7.498, 19.032], [10.387, 3.876, 15.61], [3.542, 8.738, 22.624], [0.012, 7.545, 19.051], [8.784, 7.334, 23.111], [7.311, 8.396, 12.979], [5.37, 4.852, 20.752], [5.026, 3.911, 15.901], [8.418, 0.469, 17.379], [8.692, 7.068, 13.801], [7.588, 3.454, 16.426], [3.171, 6.738, 14.922], [0.262, 5.045, 18.742], [3.064, 10.439, 16.141], [10.087, 8.78, 14.094], [5.581, 0.792, 17.147], [10.386, 0.03, 15.081], [8.862, 5.851, 17.207], [3.455, 10.383, 18.835], [3.527, 7.621, 19.118], [8.57, 1.33, 15.035], [1.544, 7.596, 13.788], [1.732, 4.865, 20.81], [7.216, 1.608, 16.391], [6.407, 5.061, 16.543], [3.631, 1.625, 15.358], [0.057, 2.364, 18.949], [0.108, 5.382, 16.621], [9.082, 3.102, 13.915]]}, "structure_after_r2SCAN": {"cell_angstrom": [10.5, 10.5, 30.0], "elements": "O O O O O Si O Si O O O O Si O Si O Si O Si O O O O Si O Si Si Si O Si O O O Si O Si Si O Si Si O O Si O O Si O Si O O O O O O O Si Si O O O O Si O O O O O O Si O O Si O Hf O O O O Hf Hf O O Hf O O Hf O O Hf O Hf O O O O O Hf O Hf O O O O O O O Hf O O O Hf Hf Hf O O Hf O Hf Hf O O O Hf Hf Hf O O O O O O Hf Hf Hf O O Hf O O O O O O Hf O O O O Tb O O O Nb O O Tb O O O O Tb O Nb Nb O O Nb Tb", "tags": "000101110101011001100000000101101110000000101101110011000101111110111101122221211211221121212222121122221221211221121212221111222112111211111212111111111111111111111111", "positions_angstrom": [[1.98, 3.914, 8.126], [7.871, 2.614, 8.244], [5.545, 5.747, 6.748], [4.398, 7.734, 10.07], [4.013, 0.08, 6.168], [0.862, 1.823, 12.088], [5.962, 4.685, 10.898], [0.755, 4.902, 11.85], [9.98, 6.447, 5.366], [7.253, 2.795, 12.312], [4.756, 4.007, 8.516], [7.064, 5.947, 15.253], [0.583, 4.335, 8.856], [6.626, 9.046, 10.476], [3.607, 8.512, 11.286], [0.914, 9.46, 9.106], [7.845, 2.907, 6.629], [0.087, 3.349, 12.066], [1.962, 0.07, 9.719], [8.814, 4.104, 6.108], [8.344, 1.584, 5.794], [6.611, 7.559, 8.425], [1.002, 4.284, 5.713], [5.262, 9.753, 6.784], [1.362, 9.98, 6.592], [8.335, 0.04, 6.316], [10.143, 5.045, 6.207], [6.962, 1.55, 11.264], [5.351, 8.254, 6.161], [3.444, 6.731, 16.406], [10.453, 1.195, 13.256], [2.798, 0.661, 8.42], [0.011, 6.075, 12.621], [6.343, 9.232, 12.075], [2.342, 2.106, 12.648], [9.176, 7.733, 6.005], [5.084, 4.227, 6.946], [10.095, 8.07, 7.302], [2.203, 3.553, 6.538], [0.196, 9.522, 7.657], [6.27, 3.27, 6.378], [4.989, 9.603, 8.371], [4.691, 2.512, 14.867], [9.394, 0.018, 7.571], [8.397, 1.454, 10.473], [5.067, 3.585, 10.05], [2.123, 1.965, 6.233], [3.206, 3.448, 12.406], [6.586, 0.344, 12.209], [5.845, 2.143, 10.231], [6.756, 10.362, 6.655], [8.835, 9.25, 5.387], [2.432, 7.681, 11.905], [4.77, 8.931, 12.368], [10.26, 2.956, 9.029], [2.582, 0.539, 6.82], [6.294, 7.138, 6.878], [3.044, 9.931, 10.7], [7.734, 7.048, 6.197], [4.37, 3.345, 13.509], [8.398, 4.104, 10.362], [7.372, 4.312, 11.607], [8.024, 5.033, 12.855], [2.221, 4.732, 12.567], [1.054, 1.105, 10.646], [10.331, 5.324, 7.809], [3.688, 3.461, 10.867], [0.862, 5.072, 10.252], [8.766, 2.745, 9.544], [6.025, 1.621, 14.698], [3.7, 4.014, 6.13], [5.644, 8.474, 9.344], [3.481, 2.08, 18.881], [1.775, 7.015, 23.022], [5.273, 0.332, 24.55], [0.025, 0.645, 22.723], [5.272, 3.139, 24.488], [4.877, 6.113, 17.078], [8.776, 1.765, 23.017], [5.108, 0.851, 18.963], [2.142, 9.663, 14.659], [1.773, 0.332, 24.545], [3.516, 3.391, 20.438], [7.051, 1.843, 18.826], [5.276, 8.392, 24.496], [5.276, 7.016, 23.026], [0.077, 10.033, 18.967], [1.828, 9.805, 20.663], [3.526, 9.681, 24.121], [1.741, 7.32, 20.89], [0.026, 9.683, 24.119], [6.71, 4.656, 18.525], [3.524, 0.646, 22.73], [8.775, 5.58, 24.547], [5.27, 5.578, 24.55], [7.029, 8.424, 22.545], [1.759, 0.709, 19.146], [0.024, 5.898, 22.728], [8.97, 0.806, 19.068], [5.268, 7.282, 20.91], [1.773, 5.579, 24.543], [3.524, 5.899, 22.727], [1.771, 3.139, 24.482], [7.024, 5.9, 22.734], [1.574, 0.302, 16.973], [3.518, 3.169, 22.532], [0.022, 4.428, 24.112], [5.496, 9.756, 20.182], [0.024, 8.419, 22.542], [0.036, 6.281, 15.268], [0.055, 3.403, 20.378], [3.521, 4.429, 24.114], [5.273, 1.765, 23.021], [8.784, 2.029, 20.841], [2.053, 6.046, 17.158], [7.026, 9.682, 24.126], [5.278, 1.994, 20.805], [1.773, 1.764, 23.014], [7.035, 8.464, 20.494], [1.778, 8.39, 24.491], [8.773, 3.141, 24.486], [0.02, 3.17, 22.529], [1.841, 6.005, 19.283], [5.175, 5.994, 19.23], [0.031, 8.631, 20.412], [8.534, 9.76, 20.298], [7.023, 3.173, 22.535], [7.025, 0.65, 22.736], [8.776, 8.391, 24.499], [3.517, 4.81, 19.035], [3.531, 8.387, 16.588], [7.023, 4.43, 24.118], [6.988, 3.303, 20.334], [3.564, 8.737, 20.387], [8.798, 7.263, 20.907], [8.779, 0.333, 24.547], [8.802, 6.043, 19.072], [1.756, 2.013, 20.841], [8.714, 4.503, 20.353], [7.057, 7.185, 18.943], [10.47, 3.552, 15.592], [3.533, 8.423, 22.54], [-0.013, 7.236, 18.956], [8.776, 7.018, 23.027], [7.305, 8.378, 12.986], [5.368, 4.525, 20.68], [5.068, 3.676, 15.966], [8.572, 0.3, 17.166], [8.651, 6.977, 13.806], [7.638, 3.216, 16.163], [3.194, 6.455, 14.876], [0.245, 4.746, 18.698], [3.085, 10.201, 16.094], [10.11, 8.606, 14.27], [5.63, 0.456, 17.056], [10.377, -0.065, 15.143], [8.838, 5.464, 17.14], [3.466, 10.081, 18.753], [3.518, 7.312, 19.05], [8.44, 1.047, 14.808], [1.553, 7.421, 13.796], [1.73, 4.544, 20.746], [7.204, 1.35, 16.216], [6.5, 4.833, 16.501], [3.574, 1.466, 15.397], [0.069, 2.064, 18.866], [0.151, 5.076, 16.564], [9.029, 2.967, 13.9]]}, "notes_on_the_results": {"known_limit": "Where our DFT code holds a lanthanide's 4f shell in the core, it uses pslibrary's PAW files with an added f projector. That projector was set by agreement with VASP, so a repeat in VASP isn't wholly independent. "}, "run_times": ["melt and quench of 2 cells with the learned potential PET-MAD, 64 runs (168 atoms): 2,110 to 5,756 s each on 4 vCPUs (AMD EPYC, Intel Xeon).", "r²SCAN relaxation in our DFT code, 128 runs (168 atoms): 141 to 1,227 s each on 16 vCPUs (AMD EPYC, Intel Xeon).", "HSE06 single point in our DFT code, 4 runs (168 atoms): 643 to 1,823 s each on 16 vCPUs (AMD EPYC, Intel Xeon)."]}